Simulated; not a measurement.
{"formula": "Cs2CdH4", "space_group": "Pnma", "property": "Bader charges", "method": {"name": "r²SCAN, with Bader's analysis of the density", "program": "our DFT code", "known_error": "In our tests on over 100 crystals, our DFT code's and VASP's mean charges of an element differed by 0.01 e in the median, and by about 0.3 e at most, in perchlorates, where our DFT code's match a calculation with all the electrons."}, "notes": ["A Bader charge is not an oxidation state: in a salt it's usually smaller, and in an alloy it also counts how the atoms share the space.", "Our own script averages the atoms' charges, and gives any maximum of the density on a bond between two like atoms of a non-metal or metalloid to those atoms.", "The remaining notes are on the crystal's structure and ground state.", "The gap in r²SCAN is typically 20 to 30% too narrow, by our tests."], "structure": {"cell": {"a": 8.782, "b": 6.522, "c": 11.495}, "sites": [["Cs", "4c", 0.0169, 0.25, 0.1887], ["Cs", "4c", 0.3369, 0.25, 0.9062], ["Cd", "4c", 0.2596, 0.25, 0.5825], ["H", "4c", 0.1935, 0.25, 0.4305], ["H", "4c", 0.4672, 0.25, 0.5937], ["H", "8d", 0.1826, 0.0198, 0.6526]], "relaxed_in": "r²SCAN", "starting_structure": "a calculated one from the Open Quantum Materials Database"}, "values": {"mean_charges_e": {"Cs": 0.8, "Cd": 0.5, "H": -0.53}, "mean_basin_volumes_Å3": {"Cs": 40.2, "Cd": 24.6, "H": 14.9}}, "ground_state": {"method": "r²SCAN", "program": "our DFT code", "energy_above_hull_meV_per_atom": 0, "magnetic_order": "none"}, "run_times": {"this_property": ["Our DFT code, r²SCAN single point with Bader charges (28 atoms, 72 k-points): 8 s on 16 vCPUs (AMD EPYC)."]}}